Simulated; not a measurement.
{"material": "Co(0001) on PdSi(011) (MnP structure)", "family": "metal films on ceramics with which they would react", "design": {"metal": "Co(0001)", "substrate": "PdSi(011)"}, "interface": "Co(0001) on PdSi(011) (MnP structure)", "metal_structure": "hcp", "model": "A clean film on a clean face, at 0 K. It is strained to a common cell with at least six of its atoms to a layer, and never to a smaller one or a multiple of that, even where the two lattices match, so it usually meets the face at many different sites. The work of adhesion is the work to part them, or twice the metal's surface energy if that is less. The contact angle follows from it by the Young–Dupré equation.", "method": "r²SCAN+rVV10 with PAW at 450 eV, in the DFT code. The learned potential PET-MAD searched for the face's reconstruction and the film's placing, and DFT relaxed the lowest that it found, with the ceramic's lower half held and the film's outer layers rigid. There is no dipole correction. Each material's crystal and surface energy, and an insulator's band edges, were calculated once beforehand, and aren't among this design's timed runs.", "check_against_measurements": {"summary": "This method failed its check. On 45 pairs that would react, changes in the work of adhesion were 1.3 J/m² from those of liquid drops, mostly read at second hand, where 0.45 was allowed and predicting none gives 0.94. Under half of the large changes had the right sign. The drops' works were divided by 0.78, for temperature. A real drop lies on the products of its reaction, while this film lies on the unreacted crystal. The angle was not scored, and the height and any barrier are unchecked.", "properties": {}}, "known_limit": "The work to part is the strained film's, while the metal's surface energy is the unstrained one. The contact angle, the cap on the work of adhesion and any interface energy therefore mix the two, and may be biased where the strain changes the film's area by over 5%, as it does in this cell. The size of that bias wasn't calculated.", "warnings": ["The pair was screened for reactions by a potential with no spin, which can miss this metal's."], "work_of_adhesion_J_per_m2": 3.31, "work_to_part_J_per_m2": 3.31, "work_to_part_before_sides_relax_J_per_m2": 3.52, "work_to_part_by_PET_MAD_J_per_m2": 3.49, "given_back_as_sides_relax_J_per_m2": {"film": 0.13, "ceramic": 0.08}, "contact_angle_degrees": 72, "metal_surface_energy_J_per_m2": 2.55, "ceramic_surface_energy_mean_of_both_faces_J_per_m2": 1.44, "first_layer_above_highest_ceramic_atom_angstrom": 1.71, "first_layer_to_nearest_ceramic_atom": {"Co–Si": {"least_angstrom": 2.17, "mean_angstrom": 2.51, "film_atoms": 14, "film_atoms_near_the_least": 9, "near_means_within_angstrom": 0.35}, "Co–Pd": {"least_angstrom": 2.7, "mean_angstrom": 2.83, "film_atoms": 14, "film_atoms_near_the_least": 14, "near_means_within_angstrom": 0.35}}, "in_the_top_angstrom_of_a_cell_of_the_bare_face": "2 Si and 2 Pd", "area_angstrom2": 78.3, "film_principal_strains": [0.0541, 0.0091], "angle_as_laid_between_film_shortest_in_plane_bond_and_face_shortest_repeat_degrees": 22.8, "k_mesh": [3, 3, 1], "crystals": ["PdSi is indexed in Pnma, with a = 5.577 Å, b = 3.423 Å, c = 6.132 Å, as DFT relaxed it. It started from the Crystallography Open Database's entry 1527349, which PET-MAD relaxed first."], "structure_relaxed_by_PET_MAD": {"cell_angstrom": [[5.577, 7.023, 0.0], [-5.577, 7.023, 0.0], [0.0, 0.0, 26.025]], "elements": ["Si", "Si", "Si", "Si", "Pd", "Pd", "Pd", "Pd", "Pd", "Pd", "Pd", "Pd", "Si", "Si", "Si", "Si", "Si", "Si", "Si", "Si", "Pd", "Pd", "Pd", "Pd", "Pd", "Pd", "Pd", "Pd", "Si", "Si", "Si", "Si", "Si", "Si", "Si", "Si", "Pd", "Pd", "Pd", "Pd", "Pd", "Pd", "Pd", "Pd", "Si", "Si", "Si", "Si", "Co", "Co", "Co", "Co", "Co", "Co", "Co", "Co", "Co", "Co", "Co", "Co", "Co", "Co", "Co", "Co", "Co", "Co", "Co", "Co", "Co", "Co", "Co", "Co", "Co", "Co", "Co", "Co", "Co", "Co", "Co", "Co", "Co", "Co", "Co", "Co", "Co", "Co", "Co", "Co", "Co", "Co", "Co", "Co", "Co", "Co", "Co", "Co", "Co", "Co", "Co", "Co", "Co", "Co", "Co", "Co"], "positions_angstrom": [[4.635, 6.199, 5.5], [-0.942, 6.199, 5.5], [-1.846, 9.711, 5.5], [-1.846, 2.688, 5.5], [-0.004, 1.294, 6.296], [-0.004, 8.316, 6.296], [2.793, 4.805, 6.297], [-2.784, 4.805, 6.297], [-0.062, 11.127, 6.508], [-0.062, 4.104, 6.508], [-2.726, 7.616, 6.507], [2.851, 7.616, 6.507], [0.992, 6.2, 7.184], [-4.585, 6.2, 7.184], [1.798, 2.689, 7.184], [1.798, 9.712, 7.184], [-1.004, 7.652, 8.362], [4.572, 7.652, 8.362], [-1.784, 11.164, 8.362], [-1.784, 4.141, 8.362], [0.02, 2.733, 9.105], [0.02, 9.756, 9.105], [2.768, 6.244, 9.105], [-2.808, 6.244, 9.105], [-0.008, 12.652, 9.426], [-0.015, 5.623, 9.482], [-2.775, 9.134, 9.493], [2.799, 9.125, 9.451], [-4.566, 7.709, 10.252], [0.997, 7.72, 10.248], [1.77, 4.208, 10.26], [1.805, 11.234, 10.188], [-1.012, 9.218, 11.343], [-0.958, 2.291, 11.329], [3.711, 5.789, 11.309], [-1.779, 5.782, 11.38], [0.068, 4.399, 12.172], [-0.019, 11.382, 11.985], [-2.825, 7.817, 12.22], [2.754, 7.929, 12.11], [0.01, 7.215, 12.385], [-0.071, 0.126, 12.316], [2.836, 3.668, 12.343], [-2.74, 3.683, 12.292], [0.899, 2.262, 13.065], [0.838, 9.46, 13.12], [2.048, 5.919, 13.247], [-3.865, 5.63, 13.164], [-2.691, 11.622, 14.835], [-2.138, 14.168, 14.703], [-4.227, 15.288, 14.804], [-6.387, 17.149, 14.654], [0.054, 15.156, 14.818], [-1.937, 16.597, 14.687], [-3.949, 17.988, 14.718], [-0.261, 12.652, 14.666], [0.356, 17.657, 14.78], [-1.702, 19.129, 14.639], [-3.423, 20.91, 14.827], [0.507, 20.061, 14.79], [-1.19, 21.72, 14.736], [2.458, 16.255, 14.729], [-1.194, 11.502, 16.619], [-0.87, 13.916, 16.64], [-2.799, 15.497, 16.626], [-4.907, 16.927, 16.609], [1.503, 15.076, 16.683], [-0.524, 16.496, 16.631], [-2.484, 17.974, 16.586], [-4.446, 19.51, 16.598], [1.868, 17.522, 16.638], [-0.164, 18.978, 16.683], [-2.059, 20.49, 16.618], [-3.305, 13.053, 16.596], [-5.34, 14.455, 16.655], [-1.67, 23.064, 16.623], [-2.749, 11.628, 18.522], [-2.351, 14.136, 18.522], [-4.343, 15.641, 18.522], [-6.334, 17.146, 18.522], [0.039, 15.14, 18.522], [-1.953, 16.644, 18.522], [-3.944, 18.149, 18.522], [-0.359, 12.631, 18.522], [0.437, 17.648, 18.522], [-1.554, 19.152, 18.522], [-3.546, 20.657, 18.522], [0.836, 20.156, 18.522], [-1.156, 21.661, 18.522], [2.429, 16.143, 18.522], [-1.289, 11.461, 20.525], [-0.89, 13.969, 20.525], [-2.882, 15.474, 20.525], [-4.874, 16.979, 20.525], [1.5, 14.972, 20.525], [-0.492, 16.477, 20.525], [-2.484, 17.982, 20.525], [-4.476, 19.487, 20.525], [1.898, 17.48, 20.525], [-0.094, 18.985, 20.525], [-2.086, 20.49, 20.525], [-3.28, 12.966, 20.525], [-5.272, 14.471, 20.525], [-1.687, 22.998, 20.525]]}, "structure_relaxed_by_DFT": {"cell_angstrom": [[5.577, 7.023, 0.0], [-5.577, 7.023, 0.0], [0.0, 0.0, 26.025]], "elements": ["Si", "Si", "Si", "Si", "Pd", "Pd", "Pd", "Pd", "Pd", "Pd", "Pd", "Pd", "Si", "Si", "Si", "Si", "Si", "Si", "Si", "Si", "Pd", "Pd", "Pd", "Pd", "Pd", "Pd", "Pd", "Pd", "Si", "Si", "Si", "Si", "Si", "Si", "Si", "Si", "Pd", "Pd", "Pd", "Pd", "Pd", "Pd", "Pd", "Pd", "Si", "Si", "Si", "Si", "Co", "Co", "Co", "Co", "Co", "Co", "Co", "Co", "Co", "Co", "Co", "Co", "Co", "Co", "Co", "Co", "Co", "Co", "Co", "Co", "Co", "Co", "Co", "Co", "Co", "Co", "Co", "Co", "Co", "Co", "Co", "Co", "Co", "Co", "Co", "Co", "Co", "Co", "Co", "Co", "Co", "Co", "Co", "Co", "Co", "Co", "Co", "Co", "Co", "Co", "Co", "Co", "Co", "Co", "Co", "Co"], "positions_angstrom": [[4.635, 6.199, 5.5], [-0.942, 6.199, 5.5], [-1.846, 9.711, 5.5], [-1.846, 2.688, 5.5], [-0.004, 1.294, 6.296], [-0.004, 8.316, 6.296], [2.793, 4.805, 6.297], [-2.784, 4.805, 6.297], [-0.062, 11.127, 6.508], [-0.062, 4.104, 6.508], [-2.726, 7.616, 6.507], [2.851, 7.616, 6.507], [0.992, 6.2, 7.184], [-4.585, 6.2, 7.184], [1.798, 2.689, 7.184], [1.798, 9.712, 7.184], [-1.004, 7.652, 8.362], [4.572, 7.652, 8.362], [-1.784, 11.164, 8.362], [-1.784, 4.141, 8.362], [0.02, 2.733, 9.105], [0.02, 9.756, 9.105], [2.768, 6.244, 9.105], [-2.808, 6.244, 9.105], [-0.019, 12.65, 9.434], [-0.019, 5.621, 9.444], [-2.764, 9.132, 9.474], [2.81, 9.129, 9.439], [-4.556, 7.712, 10.241], [1.009, 7.713, 10.24], [1.774, 4.202, 10.241], [1.793, 11.231, 10.181], [-0.994, 9.233, 11.362], [-0.934, 2.26, 11.335], [3.748, 5.763, 11.326], [-1.746, 5.809, 11.363], [0.08, 4.396, 12.165], [0.012, 11.388, 12.076], [-2.814, 7.838, 12.24], [2.77, 7.907, 12.119], [0.02, 7.211, 12.408], [-0.055, 0.128, 12.334], [2.839, 3.631, 12.346], [-2.684, 3.677, 12.27], [0.904, 2.252, 13.077], [0.965, 9.422, 13.01], [1.948, 5.822, 13.079], [-3.746, 5.684, 13.008], [-2.765, 11.628, 14.859], [-2.333, 14.079, 14.756], [-4.383, 15.416, 14.901], [-6.38, 17.183, 14.688], [-0.053, 15.153, 14.872], [-2.064, 16.572, 14.741], [-4.042, 18.096, 14.677], [-0.342, 12.649, 14.715], [0.3, 17.679, 14.823], [-1.717, 19.145, 14.673], [-3.569, 20.864, 14.861], [0.599, 20.083, 14.868], [-1.256, 21.702, 14.794], [2.442, 16.245, 14.795], [-1.312, 11.529, 16.687], [-0.946, 13.998, 16.729], [-2.911, 15.532, 16.729], [-4.935, 17.014, 16.671], [1.437, 15.096, 16.768], [-0.588, 16.538, 16.709], [-2.561, 18.019, 16.653], [-4.514, 19.554, 16.676], [1.802, 17.567, 16.722], [-0.229, 19.01, 16.744], [-2.142, 20.526, 16.696], [-3.363, 13.056, 16.709], [-5.39, 14.51, 16.791], [-1.734, 23.083, 16.705], [-2.806, 11.581, 18.713], [-2.407, 14.089, 18.713], [-4.399, 15.594, 18.713], [-6.391, 17.099, 18.713], [-0.017, 15.092, 18.713], [-2.009, 16.597, 18.713], [-4.001, 18.102, 18.713], [-0.416, 12.584, 18.713], [0.381, 17.6, 18.713], [-1.611, 19.105, 18.713], [-3.602, 20.61, 18.713], [0.78, 20.108, 18.713], [-1.212, 21.613, 18.713], [2.373, 16.095, 18.713], [-1.345, 11.414, 20.716], [-0.947, 13.922, 20.716], [-2.938, 15.427, 20.716], [-4.93, 16.931, 20.716], [1.443, 14.925, 20.716], [-0.548, 16.43, 20.716], [-2.54, 17.935, 20.716], [-4.532, 19.44, 20.716], [1.842, 17.433, 20.716], [-0.15, 18.938, 20.716], [-2.142, 20.443, 20.716], [-3.337, 12.918, 20.716], [-5.328, 14.423, 20.716], [-1.743, 22.951, 20.716]]}, "notes_on_the_results": {"warnings": ["The ceramic itself would cleave for less than the work of adhesion, at 2.87 J/m².", "By PET-MAD's energies of known phases, these two would react, by 0.32 eV an atom. This is their contact before any new phase has grown."]}, "run_times": ["search of a film's placings with PET-MAD (104 atoms): 54 s on 16 vCPUs (Intel Xeon).", "r²SCAN+rVV10 relaxation of a slab (104 atoms): 1,675 s on 60 vCPUs (Intel Xeon).", "r²SCAN+rVV10 relaxation of a slab, 4 runs (48 to 56 atoms): 69 to 2,129 s each on 16 vCPUs (Intel Xeon)."]}